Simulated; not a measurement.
{"formula": "TmFe2B2", "space_group": "I4/mmm", "property": "Bader charges", "method": {"name": "r²SCAN, with Bader's analysis of the density", "program": "our DFT code", "known_error": "In our tests on ten compounds of lanthanides with 4f in the core, our DFT code's charge on the lanthanide was 0.03 to 0.08 e higher than VASP's, and no other element's differed by more."}, "notes": ["A Bader charge is not an oxidation state: in a salt it's usually smaller, and in an alloy it also counts how the atoms share the space.", "Our own script averages the atoms' charges, and gives any maximum of the density on a bond between two like atoms of a non-metal or metalloid to those atoms.", "Electrons between the atoms, as in an electride, count as an atom's unless the density has a maximum there.", "The remaining notes are on the crystal's structure and ground state.", "Tm is calculated as trivalent, with its 4f electrons held in the core, so their moment and levels are left out. Its PAW file is pslibrary's, regenerated with an added f projector that was set by agreement with VASP.", "r²SCAN puts the magnetic metals Cr, Fe and Co too low in energy beside many of their compounds, so one that has been made can seem unstable, most of all where that element is among its competing phases.", "r²SCAN can give a metal moments that are too large, or that the real one lacks, and can choose the wrong order."], "values": {"mean_charges_e": {"Tm": 1.65, "Fe": 0.11, "B": -0.94}, "mean_basin_volumes_Å3": {"Tm": 12.6, "Fe": 11.0, "B": 10.7}}, "structure": {"cell": {"a": 3.455, "c": 9.381}, "sites": [["Tm", "2a", 0, 0, 0], ["Fe", "4d", 0, 0.5, 0.25], ["B", "4e", 0, 0, 0.3898]], "relaxed_in": "r²SCAN", "starting_structure": "a calculated one from the Materials Project"}, "ground_state": {"method": "r²SCAN", "program": "our DFT code", "energy_above_hull_meV_per_atom": 39, "magnetic_order_without_4f_moments": "ferromagnetic"}, "run_times": {"this_property": ["Our DFT code, r²SCAN single point with Bader charges (5 atoms, 1,568 k-points, spin-polarised): 34 s on 4 vCPUs (AMD EPYC)."]}}